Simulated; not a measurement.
{"formula": "BaBi3", "space_group": "Pm-3m", "property": "Bader charges", "method": {"name": "r²SCAN+rVV10, with Bader's analysis of the density", "program": "our DFT code", "known_error": "In our tests on over 100 crystals, our DFT code's and VASP's mean charges of an element differed by 0.01 e in the median, and by about 0.3 e at most, in perchlorates, where our DFT code's match a calculation with all the electrons."}, "notes": ["A Bader charge is not an oxidation state: in a salt it's usually smaller, and in an alloy it also counts how the atoms share the space.", "Our own script averages the atoms' charges, and gives any maximum of the density on a bond between two like atoms of a non-metal or metalloid to those atoms.", "Electrons between the atoms, as in an electride, count as an atom's unless the density has a maximum there.", "The values leave out spin–orbit coupling.", "The remaining notes are on the crystal's structure and ground state.", "A real form can lie above another if it is made at high pressure or temperature. DFT can also misrank two forms, as r²SCAN puts rutile above anatase, and hcp Co above bcc."], "caution": "The crystal's structure or ground state is in some doubt; see the notes after the results.", "values": {"mean_charges_e": {"Ba": 1.18, "Bi": -0.39}, "mean_basin_volumes_Å3": {"Ba": 26.3, "Bi": 35.7}}, "structure": {"cell": {"a": 5.108}, "sites": [["Ba", "1a", 0, 0, 0], ["Bi", "3c", 0, 0.5, 0.5]], "relaxed_in": "r²SCAN+rVV10", "starting_structure": "a calculated one from the Materials Project"}, "ground_state": {"method": "r²SCAN+rVV10", "program": "our DFT code", "energy_above_hull_meV_per_atom": 47, "magnetic_order": "none"}, "notes_on_the_results": {"notes": ["The remaining notes are on the crystal's structure and ground state.", "Another structure of this formula, one built by analogy with a form of BaSb₃, in space group C2/m, lies 27 meV per atom below the crystal."]}, "run_times": {"this_property": ["Our DFT code, r²SCAN+rVV10 single point with Bader charges (4 atoms, 1,458 k-points): 10 s on 4 vCPUs (AMD EPYC)."]}}